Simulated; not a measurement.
{"formula": "KEu2F8", "space_group": "C2/m", "property": "Bader charges", "method": {"name": "r²SCAN, with Bader's analysis of the density", "program": "our DFT code", "known_error": "In our tests on over 100 crystals, our DFT code's and VASP's mean charges of an element differed by 0.01 e in the median, and by about 0.3 e at most, in perchlorates, where our DFT code's match a calculation with all the electrons."}, "notes": ["A Bader charge is not an oxidation state: in a salt it's usually smaller, and in an alloy it also counts how the atoms share the space.", "Our own script averages the atoms' charges, and gives any maximum of the density on a bond between two like atoms of a non-metal or metalloid to those atoms.", "Electrons between the atoms, as in an electride, count as an atom's unless the density has a maximum there.", "The remaining notes are on the crystal's structure and ground state.", "r²SCAN can make the volume of a compound of divalent Eu 5% too small. It also binds trivalent Eu too weakly, by about 0.6 eV for each Eu atom beyond its usual error, in our test against measurement.", "r²SCAN can choose the wrong magnetic order in a metal."], "caution": "The crystal's structure or ground state is in some doubt; see the notes after the results.", "structure": {"cell": {"a": 6.935, "b": 10.722, "c": 4.334, "beta": 98.61}, "sites": [["K", "2a", 0, 0, 0], ["Eu", "4h", 0, 0.325, 0.5], ["F", "4g", 0, 0.2661, 0], ["F", "4i", 0.3946, 0, 0.2335], ["F", "8j", 0.1905, 0.1447, 0.573]], "relaxed_in": "r²SCAN", "starting_structure": "a guess, made by putting other elements into another crystal's structure, and relaxing or resizing it with learned potentials"}, "values": {"mean_charges_e": {"K": 0.92, "Eu": 2.44, "F": -0.73}, "mean_basin_volumes_Å3": {"K": 19.1, "Eu": 13.4, "F": 14.2}}, "ground_state": {"method": "r²SCAN", "program": "our DFT code", "energy_above_hull_meV_per_atom": 12, "magnetic_order": "ferromagnetic"}, "notes_on_the_results": {"notes": ["The remaining notes are on the crystal's structure and ground state.", "Its Eu has a moment of about 6 μB, which marks it as trivalent, or nearly so. The real trivalent ion has no moment in its ground state, since its orbital moment, which is left out here, cancels its spin. r²SCAN also puts its one empty majority-spin 4f level at or just above the Fermi level, which closes any real gap or makes it far too narrow.", "The ground state's Fermi level lies about 0.1 eV below a gap of about 0.4 eV, with 1 hole between them for every 11 atoms. r²SCAN puts europium's filled 4f states too high, which often closes a gap, and then makes its magnetic order unreliable. In that functional the crystal's electrons nearly fill whole bands, so the real one may well be a semiconductor."]}, "run_times": {"this_property": ["Our DFT code, r²SCAN single point with Bader charges (11 atoms, 588 k-points, spin-polarised): 1.9 min on 16 vCPUs (Intel Xeon)."]}}